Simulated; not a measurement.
{"formula": "CaF2", "space_group": "Fm-3m", "property": "doping limits", "method": {"name": "r²SCAN supercells of the charged native defects, at one k-point, corrected for their size, and set against HSE06's band edges, with the energies of some that come near setting a limit from a larger supercell of 117 atoms", "program": "VASP 6.6.1, with our DFT code for the band edges and the permittivity, and pydefect 0.10.1 for the correction", "known_error": "Where two crystals' limits differed by 0.75 eV or more, the one with the lower value had reached the higher measured carrier density in 26 of 26 p-type pairs, mostly against three oxides, and 36 of 47 n-type ones, and in wide gaps the limits can be too hopeful by 0.7 eV or more."}, "notes": ["The limits are from vacancies of Ca and F; interstitial Ca and F; the antisites F on Ca and Ca on F. Net charges are in brackets, with any spin. With its electrons paired, each is taken at its usual charges, or, if it has none, at growing charges of both signs, up to one that is too great for it, and beyond 4 only as far as its ions' full charges lead. Unpaired electrons are tried where one of those states has a level for them. A listed state needn't be the defect's stable one anywhere in the gap, and at a high charge may include carriers that the host traps beside it. The supercell has 60 atoms, and its images lie 10.2 Å apart. There, at one mean-value k-point, away from Γ, VASP relaxed 33 defect structures with PBEsol, and then, with r²SCAN, each defect's best at each charge that it held. A relaxation stops, often at its first step in the second functional, once it is predicted to gain under 4 meV more in the first or 8 meV in the second, and that gain is counted. One that runs out of steps may have up to 50 meV left. The size correction (after Kumagai and Oba) uses a static permittivity of 7.2.", "A limit is the Fermi level at which the first of these native defects costs nothing, and says nothing of whether a dopant dissolves or is shallow. The growth may be as rich in F as the element is at 0 K, and isn't limited by the hot gas.", "The remaining notes are on the crystal's structure and ground state.", "The gap of a halide in r²SCAN is typically 25 to 35% too narrow, by our tests."], "caution": "Some of these results are doubtful; see the notes after them.", "structure": {"cell": {"a": 5.44}, "sites": [["Ca", "4a", 0, 0, 0], ["F", "8c", 0.25, 0.25, 0.25]], "relaxed_in": "r²SCAN", "starting_structure": "a measured one from the Crystallography Open Database"}, "values": {"host_band_gap_eV": 9.45, "p_type_limit_above_valence_band_eV": 0.4, "n_type_limit_below_conduction_band_eV": 0.19, "growth_for_these_limits": "the best for each doping", "are_only_lower_bounds": true}, "ground_state": {"method": "r²SCAN", "program": "our DFT code", "energy_above_hull_meV_per_atom": 0, "magnetic_order": "none"}, "notes_on_the_results": {"notes": ["Aligned by the mean electrostatic potential, HSE06's valence-band top lies 1.03 eV below r²SCAN's, and its conduction-band bottom 0.38 eV above r²SCAN's, whose gap is 8.03 eV with the supercell's settings. The chemical potentials are bounded by the crystal's competing phases, calculated in our DFT code with r²SCAN at 0 K. Any lower form of its own formula is ignored.", "With r²SCAN, VASP also relaxed the defects that come within 0.2 eV of setting a limit in a larger supercell, of 117 atoms whose images lie 12.8 Å apart, and corrected them likewise. That changed their energies by −0.01 eV for the F vacancy (+), 0.00 eV for the F vacancy (−), +0.01 eV for interstitial F (−) and +0.01 eV for the Ca vacancy (2−). The results include those changes, while the structures and the other defects' energies are the first cell's. The first cell alone gave a p-type limit of 0.39 eV and an n-type limit of 0.19 eV. In our tests, doubling the cell once more moved such defects' pinning levels by 0.03 eV on average, either way, and by 0.16 at most.", "p-type limit: 0.40 eV, counted from the valence-band top into the gap. With the Fermi level there, the F vacancy (+) costs nothing. This is in the growth that favours p-type doping most, with chemical potentials, counted from the elements at 0 K, of −12.73 eV for Ca and 0.00 eV for F, in equilibrium with F₂.", "In that growth, with the Fermi level at the valence-band top, the formation energies, in the order in which the donors would pin it, are −0.40 eV for the F vacancy (+), 0.09 eV for interstitial F (+), 2.01 eV for Ca on F (3+), 1.67 eV for interstitial Ca (2+), 3.69 eV for F on Ca (+), 8.41 eV for Ca on F (2+, spin 1/2), 9.70 eV for interstitial Ca (+, spin 1/2) and 15.52 eV for Ca on F (+). Around the F vacancy (+), its 4 nearest Ca (at first 2.36 Å away) move about 0.2 Å outwards, and its 6 nearest F (at first 2.72 Å away) move about 0.25 Å inwards.", "n-type limit: 0.19 eV, counted from the conduction-band bottom into the gap. With the Fermi level there, the F vacancy (−) and interstitial F (−) cost nothing. This is in the growth that favours n-type doping most, with chemical potentials, counted from the elements at 0 K, of −0.09 eV for Ca and −6.32 eV for F.", "In that growth, with the Fermi level at the conduction-band bottom, the formation energies, in the order in which the acceptors would pin it, are −0.19 eV for the F vacancy (−), −0.19 eV for interstitial F (−), −0.22 eV for the Ca vacancy (2−), 0.30 eV for F on Ca (3−), 6.69 eV for F on Ca (2−, spin 1/2), 7.13 eV for the Ca vacancy (−, spin 1/2) and 13.54 eV for F on Ca (−). For Ca on F (−) and Ca on F (3−) there is only a rough estimate from PBEsol, by which each would pin the Fermi level later. Around the F vacancy (−), its 4 nearest Ca (at first 2.36 Å away) move about 0.1 Å inwards, and its 6 nearest F (at first 2.72 Å away) move about 0.1 Å outwards.", "HSE06 often falls short in a gap this wide. DD-RSH-CAM, a hybrid whose exact exchange follows the crystal's screening in r²SCAN, puts the band edges 13.3 eV apart, by our DFT code and without spin–orbit coupling. With its edges in place of HSE06's, the same defects would give a p-type limit of 3.33 eV and an n-type limit of 1.15 eV. That can't be trusted across so large a difference, but the limits from HSE06 are probably too hopeful.", "F on Ca (3+) and F on Ca (2+) are left out, since each doesn't hold that charge here, and takes electrons from the valence band or from distant atoms. Whether a defect holds a charge was tested only in PBEsol or r²SCAN, so a state that is left out might be held with the Fermi level between r²SCAN's band edge and HSE06's. The p-type limit lies beyond r²SCAN's own band edge, so such a state could pin the Fermi level sooner. A hole or an electron in a wide orbital that is made of a band's own states is taken to move with that band's edge from r²SCAN to HSE06. The formation energies above include that change, which is 2.07 eV for F on Ca (+).", "A self-trapped hole in the perfect crystal, which isn't counted here, costs nothing with the Fermi level 1.76 eV above the valence-band top, so by this method it pins the Fermi level there first.", "The remaining notes are on the crystal's structure and ground state.", "Only estimates put some other structures of this formula higher, so one may still be lower. They rest partly on a stored DFT result in our DFT code's r²SCAN+rVV10, shifted by a fit to the scale of our DFT code's r²SCAN, and partly on a structure that a learned potential relaxed, and DFT didn't."]}, "run_times": {"this_property": ["Our DFT code, r²SCAN single point (3 atoms, 6×6×6 k-mesh): 3 s on 4 vCPUs (AMD EPYC).", "Our DFT code, HSE06 single point with band energies (3 atoms, 5×5×5 k-mesh, bands at 3 k-points): 5 s on 16 vCPUs (AMD EPYC).", "Our DFT code, r²SCAN single point with band energies (3 atoms, 432 k-points, bands at 4 k-points): 3 s on 4 vCPUs (AMD EPYC).", "Our DFT code, r²SCAN DFPT Γ-point phonons, permittivity and Born charges with their ground state (3 atoms, 6×6×6 k-mesh, 6×6×6 k-mesh for the density and further k-points of its own for the field's response): 6 s on 4 vCPUs (AMD EPYC).", "pydefect, finite-size charge corrections, 52 runs: 2 to 4 s each on 4 vCPUs, summing to 1.8 min.", "Our DFT code, r²SCAN DFPT permittivity and Born charges with their ground state (3 atoms, 6×6×6 k-mesh, 6×6×6 k-mesh for the density and further k-points of its own for the field's response): 4 s on 4 vCPUs (Intel Xeon 6975P-C).", "Our DFT code, RPA@r²SCAN dielectric matrix at one q-point with its ground state (3 atoms, 2×2×2 k-mesh, 361 empty bands, 150 eV screening cutoff): 2 s on 4 vCPUs (AMD EPYC).", "Our DFT code, DD-RSH-CAM single point (3 atoms, 5×5×5 k-mesh): 4 s on 16 vCPUs (AMD EPYC).", "Our DFT code, DD-RSH-CAM's screened stand-in single point with band energies (3 atoms, 5×5×5 k-mesh, bands at 3 k-points): 4 s on 16 vCPUs (AMD EPYC).", "Its runs, timed or not, include those on the perfect crystal, and any on an element, but not those behind its hull of competing phases."]}}